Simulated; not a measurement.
{"formula": "Sc6MoO12", "space_group": "R-3", "property": "elastic stiffness", "method": {"name": "r²SCAN, from the stresses under strains of about 1% with the atoms relaxed, at 0 K", "program": "dft", "known_error": "In our tests of r²SCAN on semiconductors and insulators without moments, the bulk modulus was typically 6% from the measured one (167 crystals), and the shear modulus 4%, mostly too high (57)."}, "notes": ["The constants are the independent ones, in Voigt's notation, with x along a and y in the plane of a and b.", "The first three moduli are a polycrystal's, as Hill's means of Reuss's and Voigt's bounds, and they give the sound speeds and the Debye temperature. The hydrostatic bulk modulus is a single crystal's, in the limit of zero pressure. The minimum conductivity is Cahill's estimate of what vibrations alone would carry in the same solid fully disordered, at high temperature, and isn't the crystal's.", "An elastically stable crystal can still have unstable vibrations.", "The remaining notes are on the crystal's structure and ground state.", "The gap in r²SCAN is typically 20 to 30% too narrow, by our tests."], "structure": {"cell": {"a": 9.228, "c": 8.729}, "sites": [["Sc", "18f", 0.0336, 0.2504, 0.6391], ["Mo", "3a", 0, 0, 0], ["O", "18f", 0.0251, 0.185, 0.8798], ["O", "18f", 0.0245, 0.217, 0.3946]], "relaxed_in": "r²SCAN", "starting_structure": "a calculated one from the Alexandria database"}, "values": {"bulk_modulus_GPa": 179, "shear_modulus_GPa": 79.9, "young_modulus_GPa": 209, "poisson_ratio": 0.31, "elastically_stable": true, "elastic_constants_GPa": {"C11": 272, "C12": 139, "C13": 117, "C33": 323, "C44": 97.6, "C14": -20.2, "C15": 15.9}, "density_g_per_cm3": 4.32, "hydrostatic_bulk_modulus_GPa": 179, "bulk_modulus_bounds_GPa": [179, 179], "shear_modulus_bounds_GPa": [74.9, 85.0], "universal_anisotropy_index": 0.68, "bulk_over_shear_modulus": 2.24, "young_moduli_along_x_y_z_GPa": [174, 174, 256], "linear_compressibilities_along_x_y_z_per_TPa": [1.95, 1.95, 1.68], "longitudinal_sound_speed_km_per_s": 8.14, "transverse_sound_speed_km_per_s": 4.3, "mean_sound_speed_km_per_s": 4.81, "debye_temperature_K": 638, "minimum_lattice_thermal_conductivity_W_per_m_K": 1.9}, "ground_state": {"method": "r²SCAN", "program": "dft", "energy_above_hull_meV_per_atom": 9, "magnetic_order": "none"}, "run_times": {"this_property": ["r²SCAN relaxation in a fixed cell for the elastic constants, 5 runs (19 atoms, 100 k-points): from 9 s (2 steps) to 47 s (6 steps) on 16 vCPUs (AMD EPYC), summing to 2.7 min."]}}